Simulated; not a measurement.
{"subject": "Segregation of Al in place of Si to the coincidence interface of tetragonal WSi2(110) with Si-terminated 3C-SiC(111)", "series": ["Guests in place of Si at the coincidence interface of tetragonal WSi2(110) with Si-terminated 3C-SiC(111), in which the guest changes", "Al in place of Si at the interfaces of WSi2 (C11b), in which the other material or the faces that meet changes"], "method": "Plane-wave PAW r²SCAN, at a cutoff of 390 eV, with no spin–orbit coupling, zero-point energy or entropy. The periodic cell has 144 sites and one guest for every 0.71 nm² of the interface, 9.0 Å from its images. Its size is fixed, and its second interface, whose atoms are held, is 13.6 Å away across the WSi2. The learned potential PET-MAD proposed forms at the interface from 63 starts. r²SCAN relaxed 8 of those forms, mostly the likeliest to be lowest. The perfect crystal, in a cell of 81 sites, was searched likewise. Throughout, the perfect crystal included, the guest replaces one Si atom. It may prefer another sort of site, which isn't compared here. A guest beside a vacancy wasn't tried, and a large one may lie lower there. Nor was it tried on the sites of the SiC or inside that, where it may lie lower. Relaxations ran to 0.015 eV/Å, looser than the program's default, on 6 k-points with a Gaussian smearing of 0.25 eV. Each energy is a single point on 35 k-points, at a smearing of 0.15 eV, with a search for lower electronic states, extrapolated to no smearing. In those the program solves a few k-points and interpolates to the rest, which isn't its default, and the search's trials take a coarser mesh. The other cells' meshes are about as dense. The other methods are such single points on r²SCAN's lowest structures, scaled to their own volume of WSi2: PBEsol (390 eV, lengths × 0.9988) and RPBE (390 eV, lengths × 1.011). Neighbours are an element's atoms up to 1.25 times as far as its nearest. A segregation energy is a form's energy less that of the guest's lowest form in the perfect crystal, so a negative one means that the interface binds it. The perfect crystal's lowest form was also relaxed in r²SCAN in a cell of 432 sites. That changes its lowest energy by -0.07 eV in r²SCAN, -0.06 eV in PBEsol and -0.06 eV in RPBE, and the segregation energies count from there. Whether the guest would dissolve or precipitate isn't tested.", "known_errors": "In our tests on 6 cases at interfaces, twice the area moved the lowest segregation energy by 0.04 eV on average (8% of the mean size, and at most 0.11 eV), and the change in the work of separation by 0.07 eV on average (8% of the mean size, and at most 0.18 eV). Harder searches on other potentials found a form over 0.05 eV lower, in the bulk or at the interface, in none of 20 random cases, and on the faces in 4 of 20. None of those tests had a compound wire or SiO2. In MoSi2 and WSi2 a defect's energy can converge slowly with the cell's size. So a weak binding's sign may differ at a lower coverage. ", "lab_check": "Too few measurements could be compared to pass or fail our segregation energies at interfaces. Against the only one, a loosely measured enthalpy at Al's interface with Al₂O₃, r²SCAN bound the guest too weakly, by 57% of the measured size.", "clean_interface": {"method": "r²SCAN", "surface_cells_of_wire_and_partner": [4, 9], "angle_between_their_shortest_lattice_vectors_deg": 0.2, "wire_strain_percent": 0, "partner_principal_strains_percent": [-1.7, -2.5], "wire_thickness_A": 13.6, "partner_thickness_A": 10.5, "wire_atoms_in_a_full_layer": 12, "wire_atoms_added_at_the_interface": 0, "wires_outer_layers": [{"atoms": 12, "spacing_from_the_partners_first_layer_A": 2.44}], "pairs_across_the_interface": {"Si-C": {"shortest_A": 3.12}, "Si-Si": {"shortest_A": 2.34, "within_2.66_A": {"pairs_per_nm2": 2.8, "mean_A": 2.35}}, "W-C": {"shortest_A": 3.35}, "W-Si": {"shortest_A": 2.52, "within_3.28_A": {"pairs_per_nm2": 9.9, "mean_A": 2.79}}}, "work_of_separation_J_m2": 3.45, "work_of_parting_one_layer_within_the_wire_J_m2": 3.96, "found_by": "learned potentials' searches over translations and the number of the wire's formula units, with the lowest forms relaxed in r²SCAN. The orientation and termination were chosen, and the interface was kept sharp."}, "in_the_perfect_crystal": [{"form": "in place of Si", "r²SCAN": {"site_without_the_guest": {"neighbours": "9 Si at a mean 2.88 Å and 5 W at a mean 2.61 Å", "Voronoi_volume_A3": 13.4}, "guest_to_neighbours_A": {"Si": [2.57, 2.61, 2.61, 2.61, 2.61, 3.19, 3.19, 3.19, 3.19], "W": [2.63, 2.66, 2.66, 2.66, 2.66]}, "guest_Voronoi_volume_A3": 13.6, "largest_move_of_the_host_A": 0.04, "guest_Bader_charge_e": 2.07}}], "at_the_interface": [{"form": "in place of Si, 1.2 Å from the plane", "such_places_per_nm2": 1.41, "r²SCAN": {"site_without_the_guest": {"neighbours": "4 W at a mean 2.62 Å, 8 Si at a mean 2.83 Å and 3 C at a mean 3.60 Å", "Voronoi_volume_A3": 14.5}, "guest_to_neighbours_A": {"Si": [2.6, 2.6, 2.64, 2.71, 2.8, 2.8], "W": [2.62, 2.71, 2.71, 2.76], "C": [3.18, 3.65, 3.65]}, "guest_Voronoi_volume_A3": 14.8, "largest_move_of_the_host_A": 0.09, "guest_Bader_charge_e": 1.91, "segregation_energy_eV": 0.12}}, {"form": "in place of Si, 1.2 Å from the plane", "such_places_per_nm2": 1.41, "r²SCAN": {"site_without_the_guest": {"neighbours": "8 Si at a mean 2.83 Å, 4 W at a mean 2.61 Å and 1 C at a mean 3.12 Å", "Voronoi_volume_A3": 14.3}, "guest_to_neighbours_A": {"Si": [2.6, 2.6, 2.6, 2.72, 2.78, 2.78], "W": [2.65, 2.7, 2.7, 2.78], "C": [2.94]}, "guest_Voronoi_volume_A3": 14.6, "largest_move_of_the_host_A": 0.06, "guest_Bader_charge_e": 1.98, "segregation_energy_eV": 0.18}}, {"form": "in place of Si, 1.2 Å from the plane", "such_places_per_nm2": 2.82, "r²SCAN": {"site_without_the_guest": {"neighbours": "8 Si at a mean 2.82 Å, 4 W at a mean 2.62 Å and 1 C at a mean 3.15 Å", "Voronoi_volume_A3": 14.3}, "guest_to_neighbours_A": {"Si": [2.55, 2.59, 2.61, 2.67, 2.78, 2.81], "W": [2.66, 2.67, 2.69, 2.78], "C": [2.96]}, "guest_Voronoi_volume_A3": 14.5, "largest_move_of_the_host_A": 0.1, "guest_Bader_charge_e": 2.01, "segregation_energy_eV": 0.19}}, {"form": "in place of Si, 1.2 Å from the plane", "such_places_per_nm2": 2.82, "r²SCAN": {"site_without_the_guest": {"neighbours": "7 Si at a mean 2.77 Å, 4 W at a mean 2.62 Å and 3 C at a mean 3.60 Å", "Voronoi_volume_A3": 14.4}, "guest_to_neighbours_A": {"Si": [2.55, 2.62, 2.63, 2.67, 2.78, 2.81], "W": [2.66, 2.68, 2.69, 2.77], "C": [3.15, 3.65, 3.71]}, "guest_Voronoi_volume_A3": 14.6, "largest_move_of_the_host_A": 0.11, "guest_Bader_charge_e": 1.93, "segregation_energy_eV": 0.32}}, {"form": "in place of Si, 3.5 Å from the plane", "such_places_per_nm2": 2.82, "r²SCAN": {"site_without_the_guest": {"neighbours": "5 W at a mean 2.61 Å and 7 Si at a mean 2.78 Å", "Voronoi_volume_A3": 13.4}, "guest_to_neighbours_A": {"Si": [2.57, 2.6, 2.6, 2.61, 2.64, 3.14, 3.2], "W": [2.63, 2.64, 2.65, 2.67, 2.69]}, "guest_Voronoi_volume_A3": 13.7, "largest_move_of_the_host_A": 0.07, "guest_Bader_charge_e": 2.06, "segregation_energy_eV": 0.5}}, {"form": "in place of Si, 3.5 Å from the plane", "such_places_per_nm2": 2.82, "r²SCAN": {"site_without_the_guest": {"neighbours": "6 Si at a mean 2.71 Å and 5 W at a mean 2.61 Å", "Voronoi_volume_A3": 13.4}, "guest_to_neighbours_A": {"Si": [2.57, 2.57, 2.61, 2.61, 2.62, 3.17, 3.19, 3.2], "W": [2.63, 2.65, 2.66, 2.67, 2.68]}, "guest_Voronoi_volume_A3": 13.6, "largest_move_of_the_host_A": 0.07, "guest_Bader_charge_e": 2.07, "segregation_energy_eV": 0.51}}, {"form": "in place of Si, 1.0 Å from the plane (the roomiest site)", "such_places_per_nm2": 1.41, "r²SCAN": {"site_without_the_guest": {"neighbours": "5 Si at a mean 2.61 Å and 4 W at a mean 2.68 Å", "Voronoi_volume_A3": 14.8}, "guest_to_neighbours_A": {"Si": [2.57, 2.6, 2.63, 2.63, 2.66], "W": [2.64, 2.65, 2.66, 2.75], "C": [3.45, 3.62, 3.63]}, "guest_Voronoi_volume_A3": 15.0, "largest_move_of_the_host_A": 0.09, "guest_Bader_charge_e": 1.89, "segregation_energy_eV": 0.58}}, {"form": "in place of Si, 3.5 Å from the plane (the tightest site)", "such_places_per_nm2": 1.41, "r²SCAN": {"site_without_the_guest": {"neighbours": "5 W at a mean 2.59 Å and 9 Si at a mean 2.88 Å", "Voronoi_volume_A3": 13.2}, "guest_to_neighbours_A": {"W": [2.55, 2.61, 2.65, 2.68, 2.68], "Si": [2.56, 2.61, 2.61, 2.62, 2.63, 3.15, 3.15]}, "guest_Voronoi_volume_A3": 13.4, "largest_move_of_the_host_A": 0.05, "guest_Bader_charge_e": 2.08, "segregation_energy_eV": 0.66}}], "lowest_form": {"segregation_energy_eV": {"r²SCAN": 0.12, "PBEsol": 0.09, "RPBE": 0.12}, "agreement": "The methods agree on the sign. In r²SCAN, PBEsol and RPBE the guest prefers the bulk. They span 0.03 eV, or 25% of the largest."}, "cohesion": {"method": "The cell is parted between its two materials by 13 Å of vacuum, with a dipole correction, and relaxed. The change in the work of separation is the guest's energy on the faces less that in its lowest form at the interface (Rice and Wang's measure), so a positive one strengthens it and a negative one embrittles it. This is ideal brittle parting, with no plasticity, and it matters only as far as the guest gathers there. r²SCAN relaxed 3 of the potential's forms on the faces. The two materials stay joined at the cell's second interface.", "lab_check": "This sort missed its lab check, of the sign of a guest's effect on adhesion. With the guest in the lowest form that counted on either face, r²SCAN (in some cases r²SCAN+rVV10) had the right sign in 12 of 13 cases where it lowers a measured adhesion, and in 6 of 11 where it raises one (3 of 11 before we found values on oxides' faces unsound, and stopped counting them). With the guest kept on the wire's face those were 9 of 13 and 9 of 11. Most of the measurements are loose, and a bare face can be far more reactive than a real one.", "doubts": ["Some of these results are doubtful; see the notes after them."], "with_the_guest_on_the_face_of_the_wire": {"form": "in place of Si, in the outermost plane of the face of WSi2", "r²SCAN": {"site_without_the_guest": {"neighbours": "4 Si at a mean 2.62 Å and 4 W at a mean 2.62 Å"}, "guest_to_neighbours_A": {"Si": [2.52, 2.63, 2.63, 2.73], "W": [2.68, 2.69, 2.69, 2.8]}, "largest_move_of_the_host_A": 0.07, "guest_Bader_charge_e": 1.88, "change_in_work_function_eV": -0.01, "segregation_energy_eV": -0.09}, "change_in_work_of_separation_eV_per_guest": {"r²SCAN": -0.21, "PBEsol": -0.21, "RPBE": -0.21}, "at_this_coverage": {"r²SCAN": {"J_m2": -0.05, "percent_of_the_clean_work": -1.4}}, "agreement": "The methods agree on the sign. In r²SCAN, PBEsol and RPBE it lowers the work of separation of the interface. They span 0.00 eV, or 0% of the largest."}, "with_the_guest_on_the_face_of_the_other_material": {"form": "1.7 Å beyond the outermost plane of the face of SiC, with one Si site left empty on the other face", "r²SCAN": {"site_without_the_guest": {"neighbours": "4 Si at a mean 2.62 Å and 4 W at a mean 2.62 Å"}, "guest_to_neighbours_A": {"Si": [2.43, 2.43, 2.43], "C": [2.44]}, "largest_move_of_the_host_A": 0.08, "guest_Bader_charge_e": 1.31, "change_in_work_function_eV": -0.55, "segregation_energy_eV": 0.12}, "change_in_work_of_separation_eV_per_guest": {"r²SCAN": 0.0, "PBEsol": -0.13}, "at_this_coverage": {"r²SCAN": {"J_m2": 0.0, "percent_of_the_clean_work": 0.0}}}, "notes_on_the_results": {"doubts": ["In r²SCAN, PBEsol and RPBE, on the faces, the cell without the guest is magnetic, and the guest can change its moments."]}}, "structure": {"about": "The lowest form at the interface, relaxed in r²SCAN, in Å, from the guest outwards. The interface is normal to z.", "cell": [[9.029, 0.0, 0.0], [4.459, 7.851, 0.0], [-0.456, -0.265, 24.148]], "atoms": "Al 0.00 0.00 0.00; Si -2.25 1.29 -0.18; Si 0.01 -2.59 -0.18; W -2.25 -1.31 -0.34; Si 2.28 1.33 0.05; Si -1.08 -0.63 -2.41; W 0.01 2.71 -0.13; W 2.36 -1.33 -0.13; W 1.17 0.68 -2.40; Si 0.93 -1.25 2.33; Si -0.63 1.42 2.33; C 0.83 0.48 3.03; Si 1.18 -1.93 -2.36; Si -1.10 1.98 -2.36; Si -2.17 -1.26 2.18; Si 2.33 1.35 2.39; C -0.64 -2.14 2.88; C -2.18 0.50 2.88; Si 3.41 -0.64 -2.36; Si 1.13 3.29 -2.36; W -3.37 0.68 -2.46; W -1.08 -3.26 -2.46; C 2.35 -2.14 3.11; C -0.70 3.10 3.10; Si -4.45 0.01 -0.13; Si -2.19 -3.87 -0.14; Si 0.76 3.89 2.28; Si 3.76 -1.27 2.28; Si -0.63 -3.93 2.28; Si -3.73 1.39 2.28; Si 3.41 1.99 -2.34; Si -3.36 -1.96 -2.46; Si 0.05 0.03 -4.65; C 2.31 3.10 2.98; C 3.84 0.47 2.98; Si 0.82 0.48 4.90; C -3.70 -2.15 2.85; Si -4.46 -2.60 -0.17; W 4.53 2.63 -0.19; Si -0.66 -2.14 4.82; Si -2.19 0.49 4.82; Si 2.28 1.33 -4.64; Si -2.23 1.33 -4.67; Si 0.05 -2.60 -4.67; W -2.21 -1.29 -4.69; W 2.30 -1.29 -4.68; W 0.02 2.64 -4.68; C -0.69 -0.40 5.50; Si 2.35 -2.13 4.95; Si -0.70 3.09 4.95; C 0.81 2.21 5.55; C 2.32 -0.38 5.55; Si 3.83 0.47 4.86; Si 2.30 3.10 4.86; C 0.83 -3.01 5.53; C -2.21 2.21 5.53; Si -3.69 -2.15 4.78; Si 4.55 0.02 -4.67; Si 2.27 3.94 -4.67; C -2.18 -3.00 5.45; C -3.69 -0.41 5.45; C 5.33 3.10 3.02; W -5.61 -3.26 -2.42; Si 5.65 3.29 -2.36; Si -4.48 -2.61 -4.68; W 4.53 2.64 -4.68; W 1.16 0.68 -6.91; C 3.80 2.21 5.50; Si -1.10 -0.64 -6.95; Si 1.19 -1.94 -6.95; Si -1.10 1.99 -6.95; Si -0.69 -0.40 7.41; W -1.07 -3.25 -6.93; W -3.35 0.68 -6.93; Si 3.42 -0.64 -6.94; Si 1.14 3.29 -6.94; Si -6.72 -3.91 0.04; Si 0.80 2.20 7.44; Si 2.31 -0.39 7.44; Si 5.32 3.10 4.91; Si -3.33 -1.94 -6.96; Si 3.43 1.99 -6.94; Si 0.83 -3.01 7.41; Si -2.21 2.21 7.41; Si -6.64 -3.86 2.48; C -5.16 -3.00 5.53; C 0.81 -1.29 8.10; C -0.72 1.34 8.10; Si -2.18 -3.01 7.35; Si -3.70 -0.41 7.35; C -2.20 -1.28 8.01; C 2.31 1.35 8.10; Si 3.79 2.21 7.38; C -0.68 -3.89 7.98; C -3.72 1.33 7.98; Si 6.78 3.95 -4.67; Si 0.04 0.02 -9.16; W -5.58 -3.25 -6.94; Si -5.17 -3.01 7.40; Si 5.66 3.29 -6.94; W -2.21 -1.28 -9.19; Si 2.30 1.34 -9.16; W 0.03 2.64 -9.17; W 2.31 -1.28 -9.17; Si 0.06 -2.62 -9.23; Si -2.25 1.34 -9.23; C -3.67 -3.90 8.03; C -5.21 -1.27 8.03; Si 0.79 -1.28 10.03; Si -0.72 1.33 10.03; Si -2.21 -1.29 9.90; Si 2.28 3.97 -9.25; Si 4.58 0.02 -9.25; Si 2.30 1.34 10.02; W 4.54 2.64 -9.16; Si -0.69 -3.90 9.85; Si -3.73 1.33 9.85; Si -4.46 -2.60 -9.28; C 0.78 0.46 10.60; C -0.74 -2.21 10.59; C -2.29 0.45 10.59; C 2.36 -2.16 10.65; C -0.72 3.12 10.65; C -6.67 -3.88 8.03; Si -3.67 -3.90 9.90; Si -5.20 -1.26 9.90; C 3.86 0.47 10.60; C 2.31 3.13 10.60; C -3.72 -2.16 10.46; W 1.18 0.69 -11.32; Si -1.06 -0.62 -11.43; Si 1.16 -1.94 -11.43; Si -1.11 1.97 -11.43; W -1.05 -3.26 -11.49; W -3.35 0.70 -11.49; Si 1.14 3.27 -11.53; Si 3.40 -0.62 -11.53; Si 3.45 2.01 -11.39; C 5.30 3.08 10.40; Si 6.80 3.96 -9.28; Si -3.31 -1.92 -11.81; Si -6.67 -3.88 9.91; W -5.57 -3.24 -11.46; Si 5.69 3.31 -11.88"}, "run_times": ["relaxations with the learned potential PET-MAD, which propose the guest's sites, 3 runs (81 to 144 atoms): 35 to 143 s each on 16 vCPUs (AMD EPYC, Intel Xeon).", "r²SCAN relaxation, 18 runs (81 to 144 atoms): 41 to 551 s each on 8 vCPUs (AMD EPYC, AMD EPYC 9755, Intel Xeon).", "r²SCAN single point, with a search for lower electronic states, in the DFT code, 4 runs (81 atoms): 146 to 637 s each on 8 vCPUs (AMD EPYC, Intel Xeon).", "PBEsol stresses of the perfect crystal, for its lattice, in the DFT code (3 atoms): 22 s on 16 vCPUs (AMD EPYC).", "PBEsol single point, with a search for lower electronic states, in the DFT code, 4 runs (81 atoms): 87 to 172 s each on 8 vCPUs (AMD EPYC).", "RPBE stresses of the perfect crystal, for its lattice, in the DFT code (3 atoms): 25 s on 16 vCPUs (AMD EPYC).", "RPBE single point, with a search for lower electronic states, in the DFT code, 4 runs (81 atoms): 88 to 168 s each on 8 vCPUs (AMD EPYC).", "r²SCAN single point, with a search for lower electronic states, in the DFT code, 11 runs (144 atoms): 329 to 1,697 s each on 16 vCPUs (AMD EPYC 9755, Intel Xeon).", "PBEsol single point, with a search for lower electronic states, in the DFT code, 3 runs (144 to 432 atoms): 17 to 29 s each on one H100.", "PBEsol single point, with a search for lower electronic states, in the DFT code, 2 runs (144 atoms): 21 to 45 s each on one H200.", "RPBE single point, with a search for lower electronic states, in the DFT code, 3 runs (144 to 432 atoms): 19 to 31 s each on one H100.", "RPBE single point, with a search for lower electronic states, in the DFT code, 2 runs (144 atoms): 16 to 47 s each on one H200.", "r²SCAN single point, with a search for lower electronic states, in the DFT code (144 atoms): 60 s on one H200.", "PBEsol single point, with a search for lower electronic states, in the DFT code, 2 runs (144 atoms): 548 to 1,398 s each on 16 vCPUs (Intel Xeon).", "RPBE single point, with a search for lower electronic states, in the DFT code, 2 runs (144 atoms): 642 to 650 s each on 16 vCPUs (AMD EPYC, Intel Xeon).", "r²SCAN relaxation (432 atoms): 23 s on one H100.", "r²SCAN single point, with a search for lower electronic states, in the DFT code, 2 runs (432 atoms): 51 to 53 s each on one H100."]}